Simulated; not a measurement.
{"formula": "PbMoO4", "space_group": "I4_1/a", "property": "the electronic and static permittivities, Born charges and optical vibrations at Γ", "method": {"name": "the dielectric response, starting from the crystal as relaxed in revPBE", "program": "our DFT code", "run_in": "revPBE", "as_run": ["Our DFT code calculated the response to a field and the vibrations at Γ by perturbation theory in revPBE, for the relaxed crystal."], "by_quantity": ["birefringence: revPBE, of the electrons alone, at long wavelengths; in size", "refractive index: revPBE, of the electrons alone, at long wavelengths"], "in_general": "Perturbation theory gives the electronic permittivity and, except in most magnets, the Born charges. Where it can't take the ground state's functional, another stands in. Harmonic vibrations give the ions' part. Against measurements, r²SCAN's electronic permittivity was typically 5% off (HSE06's 2%), at worst 31% high or 66% low, and the top frequency 3%. Across 120 crystals, r²SCAN's static permittivity was typically 4% off below 20, and 21% above. Our DFT code gives the electrons' response and force constants. A repeat uses VASP. Our own scripts take slopes where runs give only forces or Berry phases, impose symmetry and sum rules, find the modes, and apply Gonze and Lee's formulas."}, "notes": ["Our DFT code calculated the response to a field and the vibrations at Γ by perturbation theory in revPBE, for the relaxed crystal."], "caution": "Some of these results are doubtful; see the notes after them.", "structure": {"origin_choice": 2, "cell": {"a": 5.561, "c": 12.538}, "sites": [["Pb", "4a", 0, 0.25, 0.125], ["Mo", "4b", 0, 0.25, 0.625], ["O", "16f", 0.1308, 0.0152, 0.7036]], "relaxed_in": "revPBE", "starting_structure": "a measured one from the Crystallography Open Database"}, "values": {"electronic_permittivity": 4.85, "static_permittivity": null, "refractive_index": 2.203, "birefringence": 0.088, "lowest_optical_vibration_at_Γ_in_cm⁻¹": 28, "highest_vibration_at_Γ_without_the_longitudinal_shift_in_cm⁻¹": 851, "highest_vibration_at_Γ_with_the_longitudinal_shift_in_cm⁻¹": 855}, "notes_on_the_results": {"notes": ["Electronic permittivity ε∞, with the ions held: 4.98 in the plane of a and b and 4.60 along c, with a mean of 4.85. Well below the gap and above the vibrations, the mean gives a refractive index of 2.203, and the birefringence is 0.088, with the lower index for a field along c.", "Born charges in e, as means over directions: Pb +3.88, Mo +4.56, O −2.11 (principal values −4.11, −1.45 and −0.78).", "The static permittivity is too unsure to count as a result. It rests on a polar vibration so soft, at 28 cm⁻¹, that a small error in the forces would change it by more than a fifth. As calculated, the static permittivity would be 63.1 in the plane of a and b and 123 along c, with a mean of 83.0. The polar vibrations' mean frequency, weighted by what each adds and taken over inverse squares, is only roughly 35 cm⁻¹.", "Optical vibrations at Γ, without the longitudinal shift, run from 28 to 851 cm⁻¹, and number 33. The lowest one's kinetic energy is 43% Pb, 34% Mo and 22% O, and the highest one's 100% O. With the field that a long polar wave brings, the highest frequency in any direction is 855 cm⁻¹, and that vibration's kinetic energy is 79% O and 21% Mo."], "on_the_method": {"caveats": ["The static permittivity is too unsure to count as a result. It rests on a polar vibration so soft, at 28 cm⁻¹, that a small error in the forces would change it by more than a fifth."]}}, "run_times": {"this_calculation": ["Our DFT code, revPBE DFPT Γ-point phonons, permittivity and Born charges with their ground state (12 atoms, 4×4×4 k-mesh, 4×4×4 k-mesh for the field's response in a reduced basis): 74 s on 16 vCPUs (Intel Xeon).", "Our DFT code, revPBE DFPT Γ-point phonons with their ground state (12 atoms, 200 k-points): 62 s on 16 vCPUs (Intel Xeon).", "Together these used 36 vCPU-minutes."]}}